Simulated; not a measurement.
{"material": "Ccce AuSn₄(010) on I4/mcm Zr₂Si(001)", "family": "joints between two conductors", "design": {"substrate": "Zr2Si", "film": "AuSn4", "fit": 1}, "method": "One abrupt interface between two stoichiometric slabs in vacuum, at 0 K, with the film strained to the substrate. Indices are on the axes of each space group's standard setting. Each crystal was relaxed beforehand in r²SCAN+rVV10 in VASP. The learned potential PET-MAD ranked its faces and endings, and with D3 chose the arrangement, and but for magnetic metals and some other magnets set the film's thinning and inner displacements and each slab's far face, which DFT holds as they are. r²SCAN+rVV10 in our DFT code (PAW, 480 eV, dipole correction) relaxed up to 6 Å on each side of the interface, and the same atoms of each slab alone, for up to three pairs of endings. The values are those of the pair with the highest work of separation less the cost of its two cuts, which is the potential's less what the bare slabs gain in DFT.", "check_against_measurements": {"summary": "The works were compared with published values for 30 pairs. The 6 pairs of solid elements, whose values rest on estimated surface energies, were 0.27 J/m² off (root mean square), but the 24 of a metal on a carbide, nitride or boride, mostly measured as liquid drops and then raised by 28% (the median by which the solid metals' calculated surface energies exceed their liquids' measured surface tensions), were 1.3 J/m² too high on average, and their differences hardly beat predicting none (1.15 against 1.26 J/m²). The work functions of 41 faces, nearly all of elements, were 0.31 eV off, and 0.11 eV too low on average. Works between other compounds, and the distance, are unchecked. About a fifth of the library was added after this comparison: most of its magnets, ordered alloys and semimetals, every crystal of over 24 atoms, and those with Pr, Nd or a noble gas.", "properties": {"work of separation": {"bar": "missed, with an error in a change of 1.18 J/m², against a bar of 0.45 and 1.44 for predicting no change", "least_change_taken_as_resolved": "1.45 J/m²"}, "contact potential": {"bar": "missed, with an error in a change of 0.41 eV, against a bar of 0.30 and 0.82 for predicting no change", "least_change_taken_as_resolved": "0.45 eV"}}}, "warnings": ["Nothing tests how far the two crystals would react in time, or whether this interface could be grown. Other faces, endings or oxygen contents can give very different values."], "substrate": {"formula": "Zr2Si", "space_group": "I4/mcm", "lattice_lengths_A": [6.619, 6.619, 5.284], "face": "(001)", "cells_in_the_ending": 1, "outer_planes_before_relaxing": "Zr₄, Si₂ at 1.3 Å, Zr₄ at 2.6 Å", "on_the_relaxed_bare_face": "each element's outermost atom lies at a depth of 0.0 Å for Zr and 1.2 Å for Si", "bare_work_function_eV": 4.11}, "film": {"formula": "AuSn4", "space_group": "Ccce", "lattice_lengths_A": [6.533, 11.803, 6.516], "face": "(010)", "cells_in_the_ending": 1, "outer_planes_before_relaxing": "Au, Sn₄ at 1.5 Å (the cut goes through a plane of Au₂, and leaves it partly filled, with Au)", "on_the_relaxed_bare_face": "each element's outermost atom lies at a depth of 0.0 Å for Au and 0.3 Å for Sn", "note": "The lattice lengths are the unstrained crystal's, and the bare levels the strained film's.", "bare_work_function_eV": 4.42}, "fit": "1 cell of AuSn₄(010) on 1 of Zr₂Si(001), with [100] along [100], in 43.8 Å² and 50 atoms; the film is strained by +1.6% and +1.3% in the plane and −1.5% along its normal", "values": {"work_of_separation_J_per_m2": 3.07, "shortest_distance_across_A": 2.97, "contact_potential_eV": 0.31}, "standard_errors": {}, "definitions": {"work_of_separation_J_per_m2": "The energy to part the interface into two relaxed slabs, with the film still strained.", "shortest_distance_across_A": "The shortest distance between an atom of the substrate and one of the film.", "contact_potential_eV": "The film's work function less the substrate's, on the bare faces that join."}, "search": ["the learned potential PET-MAD, with D3's dispersion, relaxed 32 placings of 3 pairs of endings, and has a work of separation of 3.12 J/m² for this one", "Zr₂Si ends, before relaxing and in one cell of its face, in Zr₄, Si₂ at 1.3 Å, Zr₄ at 2.6 Å", "AuSn₄ ends, before relaxing and in one cell of its face, in Au, Sn₄ at 1.5 Å (the cut goes through a plane of Au₂, and leaves it partly filled, with Au)"], "other_endings": ["in the same DFT with Zr₂Si ending in Si, Zr₄ at 1.3 Å, Si₂ at 2.6 Å (the cut goes through a plane of Si₂, and leaves it partly filled, with Si), which ranks 0.50 J/m² behind: contact potential +0.11 eV and work of separation 2.53 J/m², with a bare work function of 4.30 eV for Zr₂Si and Sn–Si nearest across (its joined cell's furthest atom, of Sn, moved 2.08 Å; less sure, for a rearranged joined cell)", "in the same DFT with Zr₂Si ending in Si₂, Zr₄ at 1.3 Å, Si₂ at 2.6 Å, which ranks 1.48 J/m² behind: contact potential −0.40 eV and work of separation 1.60 J/m², with a bare work function of 4.82 eV for Zr₂Si and Au–Si nearest across (its joined cell's furthest atom, of Sn, moved 1.24 Å; less sure, for a rearranged joined cell and a slab that may have changed form)"], "bonding": "shortest distance across 2.97 Å (Au–Si, the film's atom first); contacts within 1.17 times their covalent radii and 0.7 Å of both atoms' shortest: Sn–Zr 27.4 per nm² at 2.97–3.33 Å, Au–Zr 9.1 per nm² at 3.01–3.02 Å", "structure": {"cell_A": [[6.619, 0.0, 0.0], [0.0, 6.619, 0.0], [0.0, 0.0, 36.0]], "symbols": "Si Si Zr Zr Zr Zr Si Si Zr Zr Zr Zr Si Si Zr Zr Zr Zr Si Si Zr Zr Zr Zr Si Si Zr Zr Zr Zr Au Sn Sn Sn Sn Sn Sn Sn Sn Au Au Sn Sn Sn Sn Sn Sn Sn Sn Au", "substrate_atoms": 30, "positions_from_the_learned_potential_A": [[6.62, 0.0, 6.52], [3.31, 3.31, 6.52], [2.22, 5.52, 7.62], [4.41, 1.1, 7.62], [1.09, 2.21, 7.62], [5.52, 4.41, 7.62], [3.31, 3.31, 8.97], [6.62, 0.0, 8.97], [5.58, 2.27, 10.25], [1.04, 4.35, 10.25], [4.35, 5.58, 10.25], [2.27, 1.04, 10.25], [0.0, 0.0, 11.59], [3.31, 3.31, 11.59], [2.27, 5.58, 12.91], [4.35, 1.04, 12.91], [1.04, 2.27, 12.91], [5.58, 4.35, 12.91], [3.31, 3.31, 14.22], [6.62, 6.62, 14.23], [5.58, 2.28, 15.55], [1.04, 4.34, 15.54], [4.34, 5.58, 15.55], [2.28, 1.04, 15.55], [6.62, 6.62, 16.84], [3.31, 3.31, 16.86], [2.23, 5.57, 18.14], [4.39, 1.05, 18.13], [1.04, 2.24, 18.13], [5.57, 4.38, 18.14], [6.6, 6.61, 29.48], [4.72, 1.84, 29.12], [1.86, 4.76, 29.14], [1.84, 1.87, 29.18], [4.74, 4.73, 29.18], [5.52, 1.07, 26.32], [1.07, 5.52, 26.33], [2.21, 2.23, 26.29], [4.37, 4.38, 26.29], [3.29, 6.61, 24.81], [6.6, 3.3, 24.8], [1.1, 1.03, 23.29], [5.49, 5.58, 23.29], [4.42, 2.27, 23.24], [2.15, 4.35, 23.25], [2.12, 0.88, 20.55], [4.48, 5.74, 20.55], [5.74, 2.12, 20.57], [0.88, 4.5, 20.57], [3.31, 3.3, 19.72]], "relaxed_positions_A": [[6.62, 0.0, 6.52], [3.31, 3.31, 6.52], [2.22, 5.52, 7.62], [4.41, 1.1, 7.62], [1.09, 2.21, 7.62], [5.52, 4.41, 7.62], [3.31, 3.31, 8.97], [6.62, 0.0, 8.97], [5.58, 2.27, 10.25], [1.04, 4.35, 10.25], [4.35, 5.58, 10.25], [2.27, 1.04, 10.25], [0.0, 0.0, 11.59], [3.31, 3.31, 11.59], [2.27, 5.58, 12.91], [4.35, 1.04, 12.91], [1.04, 2.27, 12.91], [5.58, 4.35, 12.91], [3.31, 3.31, 14.22], [6.62, 6.62, 14.23], [5.57, 2.27, 15.57], [1.04, 4.35, 15.57], [4.35, 5.57, 15.57], [2.27, 1.04, 15.57], [6.62, 6.62, 16.88], [3.31, 3.31, 16.86], [2.25, 5.56, 18.14], [4.36, 1.06, 18.14], [1.05, 2.25, 18.14], [5.57, 4.36, 18.14], [6.61, 6.62, 29.5], [4.73, 1.84, 29.14], [1.87, 4.76, 29.16], [1.85, 1.88, 29.19], [4.75, 4.73, 29.2], [5.53, 1.08, 26.34], [1.08, 5.53, 26.35], [2.22, 2.23, 26.31], [4.38, 4.39, 26.31], [3.3, 6.62, 24.83], [6.61, 3.31, 24.82], [1.12, 1.02, 23.32], [5.48, 5.6, 23.32], [4.44, 2.29, 23.27], [2.16, 4.33, 23.27], [2.11, 0.88, 20.55], [4.51, 5.74, 20.55], [5.73, 2.11, 20.59], [0.89, 4.51, 20.59], [3.31, 3.31, 19.83]], "largest_force_eV_per_A": 0.015}, "run_times": ["structure search with the learned potential PET-MAD and D3 (50 atoms): 199 s on 16 vCPUs (AMD EPYC).", "r²SCAN+rVV10 relaxation of a slab in our DFT code, 7 runs (20 to 50 atoms): 42 to 169 s each on 16 vCPUs (AMD EPYC).", "r²SCAN+rVV10 single point of a slab in our DFT code, 7 runs (20 to 50 atoms): 34 to 133 s each on 16 vCPUs (AMD EPYC)."]}